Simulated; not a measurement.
{"formula": "Sr6Y2Al4O15", "space_group": "C2", "property": "point defect", "of": {"defect": "Dy on Y's site"}, "method": {"name": "r²SCAN supercell at one k-point, searched from several starting structures in PBEsol, corrected for its size, and set against HSE06's band edges, with the 4f electrons of Dy held in the core, as many as Dy³⁺ has", "program": "VASP 6.6.1, with our DFT code for the band edges and the permittivity, and pydefect 0.10.1 for the correction", "known_error": "This sort of defect wasn't checked systematically, but donors' levels deeper than 0.1 eV were 0.4 eV from measured ones on average, and anion vacancies' 0.6 eV; any level at which the 4f shell of Dy gains or loses an electron is missing, and so is any charge that needs one; formation energies were 0.5 eV off for Schottky and Frenkel pairs, nearly all in halides, and a like calculation of neutral oxygen vacancies was 0.8 eV off."}, "notes": ["Charges from +2 to −2 were calculated, in a supercell of 81 atoms whose images lie 9.6 Å apart. There, at one k-point, VASP relaxed 15 defect structures with PBEsol, and then, with r²SCAN, the best at each charge that the defect held. A relaxation stops, often at its first step in the second functional, once it is predicted to gain under 4 meV more in the first or 8 meV in the second, and that gain is counted. One that runs out of steps may have up to 50 meV left. The size correction (after Kumagai and Oba) uses a static permittivity of 12 to 21 by axis.", "The 4f electrons of Dy are held in the core, so any band edge, level or trapping that they would bring is left out.", "An electron that might trap itself beside it wasn't sought. Only the nearest neighbours are listed, so longer bonds may be left out. HSE06 often makes so wide a gap too narrow, by a few tenths of an eV or, in the widest, by over 2 eV, so levels may lie further from one edge or both than is given, and one just inside the true gap may be missed. The edges' error also passes into the formation energies of charged states, and of those with a shallow or localised carrier.", "The remaining notes are on the crystal's structure and ground state.", "The gap in r²SCAN is typically 20 to 30% too narrow, by our tests."], "caution": "Some of these results are doubtful; see the notes after them.", "values": {"host_band_gap_eV": 5.72, "stable_charges": [0], "transition_levels": [], "formation_energy_with_fermi_level_at_valence_band_top_eV": {"0": -0.07}, "formation_energy_with_fermi_level_in_mid_gap_eV": -0.07, "growth_for_these_energies": {"favours_the_defect": "most", "chemical_potentials_from_elements_at_0_K_eV": {"Dy": -1.37, "Y": -1.4}, "in_equilibrium_with": ["solid Sr₃Al₄O₉ (structure by analogy)", "solid Sr₁₀Al₆O₁₉ from the Materials Project", "solid SrDy₂O₄ from the Materials Project"]}}, "structure": {"cell": {"a": 17.58, "b": 5.733, "c": 7.697, "beta": 90.75}, "sites": [["Sr", "2a", 0, 0, 0], ["Sr", "2b", 0, 0.9351, 0.5], ["Sr", "4c", 0.1591, 0.5644, 0.9671], ["Sr", "4c", 0.1733, 0.5451, 0.5042], ["Y", "4c", 0.157, 0.0404, 0.2463], ["Al", "4c", 0.0131, 0.5004, 0.2267], ["Al", "4c", 0.1907, 0.0521, 0.7561], ["O", "2a", 0, 0.5037, 0], ["O", "4c", 0.0432, 0.2159, 0.272], ["O", "4c", 0.0706, 0.6136, 0.6918], ["O", "4c", 0.0883, 0.7039, 0.2589], ["O", "4c", 0.1371, 0.0324, 0.9481], ["O", "4c", 0.1592, 0.0398, 0.5372], ["O", "4c", 0.2399, 0.3199, 0.7667], ["O", "4c", 0.2393, 0.3293, 0.2269]], "relaxed_in": "r²SCAN", "starting_structure": "a calculated one from the Materials Project"}, "ground_state": {"method": "r²SCAN", "program": "our DFT code", "energy_above_hull_meV_per_atom": 0, "magnetic_order": "none"}, "notes_on_the_results": {"notes": ["Aligned by the mean electrostatic potential, HSE06's valence-band top lies 0.77 eV below r²SCAN's, and its conduction-band bottom 0.14 eV above r²SCAN's, whose gap is 4.82 eV with the supercell's settings. Unless it is said below, a deep level stays put while those edges move, so its depth changes by that edge's shift.", "At a charge of 0, it has 6 O at 2.21 to 2.32 Å, where Y had 6 O at 2.21 to 2.32 Å. At a charge of +1 the defect has the localised hole. 69% of its orbital is on one O, with 15% on another O nearby. The first O's bond to Al, of 1.77 Å, lengthens by 0.02 Å, its bond to Dy, of 2.24 Å, lengthens by 0.19 Å, and its 4 bonds to Sr, of 2.86 to 2.96 Å, lengthen by between 0.04 and 0.20 Å.", "At a charge of +2 it or the atoms near it can rearrange, but the best such structure that was found misses being stable by 0.16 eV where it comes nearest: it has 6 O at 2.16 to 2.34 Å, where Y had 6 O at 2.21 to 2.32 Å, and lies 0.4 Å off the site, and one O atom has moved 1.6 Å off its site.", "The following capture's numbers are only for information, and aren't settled, since the energy of one of its two charges isn't. At a charge of +1 the defect can capture an electron from the conduction-band bottom, which frees 4.89 eV. The atoms then move, by 3.7 amu^½ Å in mass-weighted distance, and give 1.35 eV to phonons, so the emission peaks at 3.54 eV. Of that relaxation, 0.43 eV is the correction for the cell's size, mostly for the ions' polarisation beyond it. The motion and its forces are only those within the cell. By the forces that set off that motion, the phonons' mean energy is 53 meV, and so the Huang–Rhys factor is 25. That makes the band 0.63 eV wide at half its height in the cold, and 0.72 eV at 300 K. The two states' parabolas cross 2.3 eV up, which is the classical barrier to capture without light. Any error in HSE06's gap passes into these energies.", "A hole traps itself beside it by 0.84 eV, and in the perfect crystal by 1.05 eV, so the defect hardly binds it, and the energy and levels at a charge of +1 aren't counted.", "These numbers aren't settled, and are only for information. With the Fermi level at the valence-band top, the formation energy came out at −0.74 eV at a charge of +2 and −0.91 eV at +1. A localised carrier's energy is from an orbital of the distorted cell without it, and moves with its band edge from r²SCAN to HSE06. Counted from the valence-band top, the runs put the level (+1/0) at 0.84 eV.", "O₂ is taken as no richer than at 1000 K and 1 bar, and all else is at 0 K. When neutral it costs about nothing, so it mixes freely with the host."]}, "run_times": {"this_property": ["Our DFT code, r²SCAN single point (27 atoms, 24 k-points): 18 s on 4 vCPUs (Intel Xeon).", "Our DFT code, HSE06 single point with band energies (27 atoms, 15 k-points, bands at 3 k-points): 6.9 min on 16 vCPUs (Intel Xeon).", "Our DFT code, r²SCAN single point with band energies (27 atoms, 50 k-points, bands at 4 k-points): 35 s on 16 vCPUs (Intel Xeon).", "Our DFT code, r²SCAN DFPT Γ-point phonons, permittivity and Born charges with their ground state (27 atoms, 24 k-points, 48-point k-mesh for the field's response in a reduced basis): 33 min on 16 vCPUs (Intel Xeon).", "pydefect, finite-size charge corrections, 22 runs: 2 to 6 s each on 4 vCPUs (AMD EPYC), summing to 68 s.", "Its runs, timed or not, include those on the perfect crystal, and any on an element, but not those behind its hull of competing phases."]}}